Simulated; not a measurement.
{"formula": "Eu2MoO4(AsO4)", "space_group": "I-4", "property": "magnetic ordering temperature, exchange couplings and magnons", "method": {"name": "r²SCAN+U (U = 5.4 eV on Eu) linear response, with a classical Monte Carlo", "program": "The DFT code and UppASD 6.0.2", "known_error": "Our tests had too few crystals with such spins to give its error."}, "notes": ["These values belong to the calculated collinear order, which may well not be the real one, and another order would have others.", "In our tests on weakly coupled magnets, this response put near neighbours' couplings up to 4 meV too far in favour of the calculated order, which can be more than europium's whole coupling in a salt.", "The spins are turned slightly, with all the electrons free to relax, and the energy is mapped on E = −Σ J e·e over pairs of unit vectors, so a positive J favours parallel spins.", "The response is on a k-mesh of 600 points, with 132 empty bands and a smearing of 0.1 eV.", "The Curie–Weiss temperature is much rougher than an ordering temperature, and can have the wrong sign where couplings compete.", "An element's sites are numbered as they come in the structure.", "The remaining notes are on the crystal's structure and ground state.", "r²SCAN can make the volume of a compound of divalent Eu 5% too small. It also binds trivalent Eu too weakly, by about 0.6 eV for each Eu atom beyond its usual error, in our test against measurement.", "r²SCAN can choose the wrong magnetic order in a metal."], "caution": "Some of these results are doubtful; see the notes after them.", "values": {"curie_temperature_K": null}, "structure": {"cell": {"a": 5.221, "c": 11.571}, "sites": [["Eu", "2a", 0, 0, 0], ["Eu", "2c", 0, 0.5, 0.25], ["Mo", "2b", 0, 0, 0.5], ["As", "2d", 0, 0.5, 0.75], ["O", "8g", 0.139, 0.2546, 0.4197], ["O", "8g", 0.1466, 0.7291, 0.8313]], "relaxed_in": "r²SCAN", "starting_structure": "a guess, made by putting other elements into another crystal's structure, and relaxing or resizing it with learned potentials"}, "ground_state": {"method": "r²SCAN", "program": "dft", "energy_above_hull_meV_per_atom": 0, "magnetic_order": "ferromagnetic", "kind_of_order_is_decided_in_this_method": false}, "notes_on_the_results": {"notes": ["None of the figures below is given as a value, since its Eu has the moment of the trivalent ion, whose real orbital moment cancels its spin, so that the real crystal may lack the model's spins on Eu.", "An oxide or a halide without a gap is often a false metal, whose couplings can be far from the real crystal's.", "In this calculation it is a metal. Its spins are Eu1 6.55 and Eu2 6.44 μB, with what they induce around them.", "The chief couplings in meV, each with the first atom's number of such neighbours: Eu1–Eu2 +0.25 (4 at 3.90 Å), +0.02 (8 at 6.52 Å); Eu1–Eu1 +0.03 (4 at 5.22 Å), +0.04 (8 at 6.86 Å); Eu2–Eu2 +0.21 (4 at 5.22 Å), +0.03 (4 at 7.38 Å).", "All of one atom's couplings add up to: Eu1 +1.72, Eu2 +2.24 meV. The model fades them out between 7 and 14 Å, and each sum is of the faded ones, though the chief couplings are given whole.", "In the model this order is stable against every small turn, so no spiral, canting or other order lies lower.", "In a classical Monte Carlo (UppASD) it orders at 6.2 K, against 7.8 K in mean field. The Curie–Weiss temperature is +7.6 K.", "Magnons, by UppASD's linear spin-wave theory without anisotropy: their band is 0.92 meV wide, and the stiffness D of ħω = Dq² is 2.7 meV Å². That is an exchange stiffness A of 0.09 pJ/m. The higher magnons would be broadened by the electrons' spin flips.", "The remaining notes are on the crystal's structure and ground state.", "Its Eu has a moment of about 6 μB, which marks it as trivalent, or nearly so. The real trivalent ion has no moment in its ground state, since its orbital moment, which is left out here, cancels its spin. r²SCAN also puts its one empty majority-spin 4f level at or just above the Fermi level, which closes any real gap or makes it far too narrow.", "The magnetic order is undecided, since the lowest states are too close to rank with confidence.", "The ground state's Fermi level lies less than 0.1 eV above a gap of about 0.4 eV, with 1 electron between them for every 12 atoms, and less than 0.1 eV below a gap of about 1.0 eV, with 1 hole between them for every 12 atoms. r²SCAN puts europium's filled 4f states too high, which often closes a gap, and then makes its magnetic order unreliable. In that functional the crystal's electrons nearly fill whole bands, so the real one may well be a semiconductor."]}, "run_times": {"this_property": ["r²SCAN+U single point (12 atoms, 5×5×5 k-mesh, spin-polarised, light settings): 3.4 min on 4 vCPUs (Intel Xeon).", "r²SCAN+U single point with exchange couplings (12 atoms, 600 k-points, spin-polarised): 26 min on 16 vCPUs (Intel Xeon).", "UppASD, classical Heisenberg Monte Carlo temperature scan with the model's ground state and spin waves (2 spins and 146 couplings per cell, supercells of some thousands of spins): 18 s on 16 vCPUs (AMD EPYC).", "Together these used 7.2 vCPU-hours."]}}